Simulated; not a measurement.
{"formula": "Co2NiGa3", "space_group": "P-3m1", "property": "plasma frequency and Fermi velocity", "method": {"name": "r²SCAN", "program": "The DFT code and BoltzTraP2 26.3.1", "known_error": "In our tests on 28 metals, its plasma frequencies missed the measured ones by 13% in the median and were mostly too high, most of all in the magnets Fe and FeSn, at 1.7 and 2.6 times the measured."}, "notes": ["BoltzTraP2 interpolated the bands from 3968 irreducible k-points. The sums over the Fermi surface are at 300 K, without spin–orbit coupling, averaged over magnetic domains. The plasma frequency is Drude's, unscreened. All electrons are taken to have one mean free path λ, which isn't calculated. Correlations that make electrons heavier are left out.", "These are the figures of the magnetic order that is given, and can change much with that order.", "The remaining notes are on the crystal's structure and ground state.", "r²SCAN puts the magnetic metals Cr, Fe and Co too low in energy beside many of their compounds, so one that has been made can seem unstable, most of all where that element is among its competing phases.", "r²SCAN can give a metal moments that are too large, or that the real one lacks, and can choose the wrong order."], "caution": "The crystal's structure or ground state is in some doubt; see the notes after the results.", "structure": {"cell": {"a": 4.065, "c": 9.974}, "sites": [["Co", "1a", 0, 0, 0], ["Co", "1b", 0, 0, 0.5], ["Co", "2d", "1/3", "2/3", 0.1684], ["Ni", "2d", "1/3", "2/3", 0.6658], ["Ga", "2c", 0, 0, 0.2469], ["Ga", "2d", "1/3", "2/3", 0.416], ["Ga", "2d", "1/3", "2/3", 0.9192]], "relaxed_in": "r²SCAN", "starting_structure": "a calculated one from the Alexandria database"}, "values": {"plasma_frequency_eV": 4.21, "rms_fermi_velocity_1e5_m_per_s": 5.49, "resistivity_times_mean_free_path_1e-16_ohm_m2": 16.0, "lowest_plasma_frequency_eV": 3.87, "highest_plasma_frequency_eV": 4.37, "resistivity_times_mean_free_path_along_best_axis_1e-16_ohm_m2": 14.8, "resistivity_times_mean_free_path_along_worst_axis_1e-16_ohm_m2": 19.1}, "ground_state": {"method": "r²SCAN", "program": "dft", "energy_above_hull_meV_per_atom": 23, "magnetic_order": "antiferromagnetic", "kind_of_order_is_decided_in_this_method": false}, "notes_on_the_results": {"notes": ["The plasma frequency is 4.37 eV in the ab plane and 3.87 along c, with a root mean square of 4.21. On their own k-mesh, these sums have 0.27 states per eV and atom at the Fermi level.", "The resistivity times λ is 14.8 × 10⁻¹⁶ Ω m² in the ab plane and 19.1 along c, with a harmonic mean of 16.0.", "The remaining notes are on the crystal's structure and ground state.", "The magnetic order is undecided, since the lowest states are too close to rank with confidence.", "In its magnetic order, a distortion strains the crystal by up to 0.9%, which is averaged out in the structure that is given."]}, "run_times": {"this_property": ["r²SCAN single point with band energies, 26 runs (24 atoms, 288 k-points, spin-polarised): from 73 s (bands at 202 k-points) to 6.3 min (bands at 305 k-points) on 16 vCPUs, summing to 64 min.", "BoltzTraP2, band interpolation and Boltzmann transport, 4 runs (24 atoms, 22 bands): from 12 s (80 irreducible k-points) to 30 s (1,462 irreducible k-points) on 4 vCPUs (AMD EPYC), summing to 75 s.", "BoltzTraP2, band interpolation and Boltzmann transport (24 atoms, 22 bands, 3,968 irreducible k-points): 50 s on 32 vCPUs (AMD EPYC).", "Together these used 18 vCPU-hours."]}}